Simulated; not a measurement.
{"formula": "Pt5Zn", "space_group": "Cmmm", "property": "Bader charges", "method": {"name": "r²SCAN, with Bader's analysis of the density", "program": "our DFT code", "known_error": "In our tests on over 100 crystals, our DFT code's and VASP's mean charges of an element differed by 0.01 e in the median, and by about 0.3 e at most, in perchlorates, where our DFT code's match a calculation with all the electrons."}, "notes": ["Sites are numbered by element in the order of the structure's list, and are given only where an element's atoms differ by 0.05 e or more.", "A Bader charge is not an oxidation state: in a salt it's usually smaller, and in an alloy it also counts how the atoms share the space.", "Our own script averages the atoms' charges, and gives any maximum of the density on a bond between two like atoms of a non-metal or metalloid to those atoms.", "Electrons between the atoms, as in an electride, count as an atom's unless the density has a maximum there.", "The values leave out spin–orbit coupling."], "structure": {"cell": {"a": 3.917, "b": 11.724, "c": 3.903}, "sites": [["Pt", "2a", 0, 0, 0], ["Pt", "4i", 0, 0.3335, 0], ["Pt", "4j", 0, 0.161, 0.5], ["Zn", "2c", 0.5, 0, 0.5]], "relaxed_in": "r²SCAN", "starting_structure": "a calculated one from the Alexandria database"}, "values": {"mean_charges_e": {"Pt": -0.16, "Zn": 0.82}, "charges_of_unlike_sites_e": {"Pt1": -0.21, "Pt2": -0.16, "Pt3": -0.15}, "mean_basin_volumes_Å3": {"Pt": 16.0, "Zn": 9.6}}, "ground_state": {"method": "r²SCAN", "program": "our DFT code", "energy_above_hull_meV_per_atom": 0, "magnetic_order": "none"}, "run_times": {"this_property": ["Our DFT code, r²SCAN single point with Bader charges (6 atoms, 972 k-points): 23 s on 4 vCPUs (AMD EPYC)."]}}